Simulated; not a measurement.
{"step": "SiHCH3* → SiCH3* + H*", "face": "NiSi₂(111)", "about": "Part of a network of reactions for the thermal atomic layer deposition of NiSi2 on itself. The slab was cut from the crystal at rev-vdW-DF2's lattice (a = 5.437 Å), and is 10.9 Å thick, with its lowest 50% of atoms held and Si outermost. In rev-vdW-DF2 it had the lowest surface energy of 18 endings of 9 low-index faces that aren't polar, each in its smallest cell, at chemical potentials midway between those of the film's equilibria with its two neighbouring solids. In rev-vdW-DF2's tests of this slab with Cl, CO and an adatom, a finer k-mesh than the energies' moved an energy of adsorption by up to 0.02 eV (2.5%), a wider cell (where the site was the same) by 0.009 eV (1.1%), and more held layers by 0.01 eV (1.2%), where the percentages are of those energies' mean size.", "method": "Plane-wave PAW DFT in our DFT code. rev-vdW-DF2 made the structures and vibrations, from starts that learned potentials proposed, and r²SCAN+rVV10, optB88-vdW and RPBE are single points on those structures. optB88-vdW is close kin to rev-vdW-DF2, so their agreement shows little, and RPBE has no dispersion, so it binds large fragments too weakly. A star marks what is adsorbed. Each fragment is alone in its cell on a clean face, where a film that grows is crowded and rough. Energies are electronic, with no zero-point energy unless they say so. The slab is Ni36Si72, with its lowest 54 atoms held, in a cell of 1.15 nm² by 27.5 Å, with a dipole correction. Its k-mesh is 2×2 shifted for structures and 3×3 shifted for energies, which are extrapolated from a Gaussian smearing of 0.2 eV. Each energy had a search for lower electronic states. rev-vdW-DF2's also tested for a magnet, and the other methods have spin only where it found one. Wavenumbers are with the slab held still, so by the reduced mass the stretch of a bond to one of its atoms is too low, by up to about half where that atom is much the lighter. Reactants and products are each at their lowest found, and apart, from runs that aren't among those timed here. Atoms count as bonded within 1.22 times the sum of their covalent radii plus 0.1 Å, and hollows of different stacking aren't told apart.", "search": "The learned potential PET-MAD began 18 scans and 40 guesses with the bonds half made, and refined the lowest, which it also tried at 24 other places. Another learned potential climbed from 32 copies of the lowest tops. DFT tried 2 of the lowest paths, and a lower one may exist. Moves between sites and conformers are taken to be faster than the step. One calculator jumped between all these structures, which is the likely cause of any warning on its trajectory's energy.", "known_errors": ["Against 15 barriers of small molecules on Ru, Rh, Ir and NiAl, derived from measurements (three are those of functionals that match molecular beams, one of them RPBE), the mean absolute error was 0.41 eV (46% of the mean size) in rev-vdW-DF2, 0.50 (55%) in r²SCAN+rVV10, 0.35 (39%) in optB88-vdW and 0.16 (18%) in RPBE. On average rev-vdW-DF2 put the 7 from the gas 0.56 eV (77%) too low, the 5 splittings on the surface 0.29 eV (31%) too low and the 3 recombinations 0.28 eV (22%) too high. In rev-vdW-DF2, 29 differences between them of over 0.2 eV (0.87 on average) were 58% off, and 86% had the right sign. So rev-vdW-DF2 missed our pass mark (0.2 eV and 25%, with differences under 50% off and 85% right in sign). RPBE met it. Trends between faces are barely tested. No measured case had a halogen, a precursor or a large ligand, or was on Mo or a silicide.", "A random 162 steps were searched again on PET-MAD alone, about three times as hard and from another seed. In rev-vdW-DF2 its top was over 0.1 eV lower (about 14% of a typical barrier) in 24, and that much higher in 11. Only 10 of the lower ones were converged saddles that lead to the products, and those were at most 0.5 eV lower.", "As a test of the program alone, VASP made r²SCAN+rVV10 single points on the same structures for 1099 steps of smaller fragments without spin. Its barriers differed from our DFT code's by a mean 0.004 eV (0.6% of their mean size), and by at most 0.03."], "outcome": "The top is a saddle that was converged on DFT's forces, with a negative curvature along its mode. DFT relaxations from its two sides gave the structures before and after it. Those could stop at 0.05 eV/Å, so either may be a shelf and no true minimum.", "top_above_the_reactants_eV": {"rev-vdW-DF2": 0.41, "r²SCAN+rVV10": 0.44, "optB88-vdW": 0.43, "RPBE": 0.37, "range": "0.07 eV, 17% of their mean size (0.03 eV without RPBE)"}, "reaction_energy_eV": {"rev-vdW-DF2": -0.04, "r²SCAN+rVV10": -0.09, "optB88-vdW": -0.06, "RPBE": -0.14, "range": "0.10 eV, of values near zero (0.05 eV without RPBE)", "signs": "agree"}, "rates": {"about": "By transition-state theory, at kT/h over the highest in free energy of the top and the two sides, with no tunnelling, diffusion or count of equivalent paths. Where two fragments meet, a constant is per site, and is to be multiplied by both coverages. The adsorbate's atoms vibrate harmonically on a rigid slab, with imaginary modes and those under 50 cm⁻¹ raised to that, which understates the entropy of what is loosely bound.", "°C": [200, 300, 400], "forward": {"rev-vdW-DF2_zero_point_change_to_the_top_eV": -0.09, "rev-vdW-DF2_prefactor_over_the_top_at_300_°C_per_s": "4.0e+12", "log10_rate_constant_per_s": {"rev-vdW-DF2": [9.1, 9.8, 10.2], "r²SCAN+rVV10": [8.8, 9.5, 10.0], "optB88-vdW": [8.9, 9.6, 10.1], "RPBE": [9.6, 10.2, 10.6], "range": [0.8, 0.7, 0.6], "range_without_RPBE": [0.3, 0.3, 0.2]}}, "backward": {"rev-vdW-DF2_zero_point_change_to_the_top_eV": -0.08, "rev-vdW-DF2_prefactor_over_the_top_at_300_°C_per_s": "5.7e+12", "log10_rate_constant_per_s": {"rev-vdW-DF2": [8.8, 9.5, 10.0], "r²SCAN+rVV10": [7.8, 8.7, 9.3], "optB88-vdW": [8.3, 9.1, 9.7], "RPBE": [8.1, 9.0, 9.6], "range": [1.0, 0.8, 0.7], "range_without_RPBE": [1.0, 0.8, 0.7]}}}, "in_rev-vdW-DF2": {"apart": {"SiHCH3*": "Si to 1 Ni and 2 Si", "SiCH3*": "Si to 1 Ni and 3 Si", "H*": "H to 1 Si"}, "along_the_path": {"before": {"eV_against_the_top_on_the_structures_mesh": -0.46, "parting_Si5–H6_Å": 1.51, "bonded": "Si to 1 Ni and 2 Si"}, "top": {"eV_against_the_top_on_the_structures_mesh": 0.0, "parting_Si5–H6_Å": 2.05, "bonded": "Si to 1 Ni and 2 Si; H to 1 Si"}, "after": {"eV_against_the_top_on_the_structures_mesh": -0.51, "parting_Si5–H6_Å": 4.39, "bonded": "Si to 1 Ni and 3 Si; H to 1 Si"}}, "at_the_top": {"bonds_to_the_slab_Å": {"Si5–Si(s)": [2.37, 2.38], "Si5–Ni(s)": [2.46], "H6–Si(s)": [1.69]}, "own_bonds_Å": {"C1–H2": 1.1, "C1–H3": 1.1, "C1–H4": 1.1, "C1–Si5": 1.89}, "bader_charge_e": -0.12, "bader_charges_e": {"C1": -0.71, "H2": 0.03, "H3": 0.03, "H4": 0.03, "Si5": 0.92, "H6": -0.42}, "work_function_eV": {"clean": 4.74, "with_it": 4.4}, "d_band_centre_of_the_bonded_atoms_when_clean_eV": -2.67, "largest_move_of_a_slab_atom_Å": 0.24, "wavenumbers_cm-1": "705i 88 99 132 173 240 278 673 685 743 745 1100 1218 1394 1398 2942 3019 3032", "structure_Å": "C1 0.00 0.00 3.09; H2 -0.07 -1.09 3.19; H3 0.59 0.39 3.92; H4 -1.01 0.43 3.14; Si5 0.84 0.47 1.46; H6 2.62 1.49 1.39; Ni(s) -0.10 -0.07 -0.75; Si(s) 1.90 -1.15 0.08; Si(s) -0.04 2.20 0.08; Si(s) 3.60 2.06 0.14"}}, "run_times": ["a search for a fragment's poses with the learned potential PET-MAD (114 atoms): 206 s on 16 vCPUs (Intel Xeon).", "a search for a step's saddles with the learned potential PET-MAD (114 atoms): 1,402 s on 16 vCPUs (AMD EPYC).", "rev-vdW-DF2 search for a saddle and its ends in our DFT code, with the learned potential PET-MAD choosing the steps (114 atoms): 610 s on 16 vCPUs (AMD EPYC).", "rev-vdW-DF2 relaxation of a slab in our DFT code (108 atoms): 33 s on 16 vCPUs (AMD EPYC).", "rev-vdW-DF2 single point on a slab in our DFT code, with a search for lower electronic states, 3 runs (108 to 114 atoms): 26 to 393 s each on 16 vCPUs (AMD EPYC).", "r²SCAN+rVV10 single point on a slab in our DFT code, with a search for lower electronic states, 2 runs (108 to 114 atoms): 128 to 182 s each on 16 vCPUs (AMD EPYC).", "optB88-vdW single point on a slab in our DFT code, with a search for lower electronic states, 2 runs (108 to 114 atoms): 47 to 49 s each on 16 vCPUs (AMD EPYC).", "RPBE single point on a slab in our DFT code, with a search for lower electronic states, 2 runs (108 to 114 atoms): 45 to 68 s each on 16 vCPUs (AMD EPYC, Intel Xeon).", "searches for saddles and their ends with a learned potential, and not DFT (114 atoms): 11 s on one shared H100.", "rev-vdW-DF2 force constants of an adsorbate by finite differences in our DFT code (114 atoms): 613 s on 16 vCPUs (AMD EPYC)."]}